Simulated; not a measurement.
{"formula": "PtVS2", "space_group": "P6_3/mmc", "property": "relaxed structure and formation energy", "method": {"name": "r²SCAN", "program": "our DFT code", "known_error": "On compounds other than oxides and halides in our tests, it missed measured formation enthalpies by 0.06 eV per atom and volumes by 1.6% on average. Its competing phases and elements may have used any of our builds. Put on one zero, their energies agreed within 0.13 meV per atom in nine of ten, but about one magnetic run in fifty ended in another state."}, "notes": ["A learned potential took the relaxation's first steps, and DFT finished it. No distortion of lower symmetry was looked for, except any that an order of spins or orbitals brings, so the crystal may be unstable against one.", "The values with spin–orbit coupling rest on a further run, with no atom moved. All the others leave it out. In our tests on six compounds, our DFT code and VASP differed by 0.01 eV per atom on average in the coupling's effect on the formation energy.", "The hull is built from a list of measured and predicted phases of these elements, in the same method. Most of those were relaxed by a learned potential and then loosely by DFT, which in a few left the potential's cell as it was.", "In our tests the cohesive energies of 22 transition metals missed by 0.4 eV per atom on average, and a compound carries its elements' errors in proportion.", "The states at the Fermi level are averaged over about 0.1 eV.", "The formation energy is relative to fcc Pt, bcc V and orthorhombic S₈.", "Our list of phases has no other structure of this formula, so none was compared."], "values": {"formation_energy_eV_per_atom": -0.824, "energy_above_hull_meV_per_atom": 128, "cohesive_energy_eV_per_atom": 4.89, "band_gap_eV": 0.0, "states_at_fermi_level_per_eV_per_atom": 0.32, "unenhanced_sommerfeld_coefficient_mJ_per_K2_per_mol_of_atoms": 0.77, "density_g_per_cm3": 8.3, "volume_Å3_per_atom": 15.51, "magnetic_order": "none", "formation_energy_with_spin_orbit_eV_per_atom": -0.811, "band_gap_with_spin_orbit_eV": 0.0, "states_at_fermi_level_with_spin_orbit_per_eV_per_atom": 0.33, "dimensions_of_bonding": 3, "is_polar": false, "nearest_neighbours_Å": {"Pt–S": 2.27, "V–S": 2.31}, "neighbours": {"Pt": "2 S at 2.27 Å (180° apart)", "V": "6 S at 2.31 Å and 6 V at 3.10 Å [VS₆ trigonal prism]", "S": "1 Pt at 2.27 Å and 3 V at 2.31 Å"}, "shortest_distances_of_other_pairs_Å": {"Pt–Pt": 3.1}, "lowest_mixture_of_other_formulas": [{"formula": "V3S4", "space_group": "C2/m", "share_of_atoms": 0.553, "formation_energy_eV_per_atom": -1.304, "structure_is_from": "the Materials Project"}, {"formula": "PtS", "space_group": "P4_2/mmc", "share_of_atoms": 0.368, "formation_energy_eV_per_atom": -0.546, "structure_is_from": "the Materials Project"}, {"formula": "VPt5", "space_group": "Cmmm", "share_of_atoms": 0.079, "formation_energy_eV_per_atom": -0.39, "structure_is_from": "Alexandria"}], "energy_above_that_mixture_meV_per_atom": 128}, "structure": {"cell": {"a": 3.097, "c": 14.944}, "sites": [["Pt", "2a", 0, 0, 0], ["V", "2c", "1/3", "2/3", 0.25], ["S", "4e", 0, 0, 0.1522]], "relaxed_in": "r²SCAN", "before_relaxation": {"source": "a calculated one from the Alexandria database", "space_group": "P6_3/mmc", "cell": {"a": 3.102, "c": 15.062}, "sites": [["Pt", "2a", 0, 0, 0], ["V", "2c", "1/3", "2/3", 0.25], ["S", "4e", 0, 0, 0.1522]]}}, "notes_on_the_results": {"notes": ["Through its 6 S, V shares edges with 6 V. That count leaves out Pt.", "No lower state came from starting with parallel or opposed spins."]}, "run_times": {"relaxation_and_ground_state": ["The learned potential PET-OMat, first guess at the structure, which DFT may not use (8 atoms): 23 s on 4 vCPUs (AMD EPYC).", "Our DFT code, r²SCAN single point, 9 runs (8 atoms): from 9 s (507 k-points, light settings) to 18 s (507 k-points, spin-polarised, light settings) on 4 vCPUs (AMD EPYC), summing to 1.9 min.", "Our DFT code, r²SCAN single point, 3 runs (spin-polarised, light settings): from 30 s to 50 s (both of those: 16 atoms, 294 k-points) on 16 vCPUs (AMD EPYC), summing to 1.9 min.", "Our DFT code, r²SCAN relaxation (8 atoms, 432 k-points, 5 steps): 14 s on 4 vCPUs (AMD EPYC).", "Our DFT code, r²SCAN relaxation (8 atoms, 1,024 k-points, 4 steps): 9 s on 16 vCPUs (AMD EPYC).", "Our DFT code, r²SCAN single point with band energies (8 atoms, 507 k-points, bands at 164 k-points): 14 s on 4 vCPUs (AMD EPYC).", "Our DFT code, r²SCAN single point with density of states (8 atoms, 200 k-points, 1,600-point k-mesh for the density of states): 12 s on 4 vCPUs (AMD EPYC).", "Our DFT code, r²SCAN+SOC single point with density of states (8 atoms, 200 k-points, 1,600-point k-mesh for the density of states): 14 s on 16 vCPUs (AMD EPYC).", "Together these used 49 vCPU-minutes."]}}